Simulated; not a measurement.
{"formula": "RbZn(HSeO3)2Br", "space_group": "P2/c", "property": "electric field gradients and quadrupole couplings", "method": {"name": "r²SCAN", "program": "dft", "known_error": "In our tests on 74 crystals, 83 quadrupole couplings of various elements lay typically 10% from the measured ones, and within 25% four times in five, though small ones can be far off."}, "notes": ["The gradients are for atoms at rest. Vzz is the tensor's principal value of largest size. A coupling is the size of eQVzz/h, for the isotope's tabulated quadrupole moment Q (Stone, IAEA, INDC(NDS)-0833, 2021). A site's number counts its element's sites in the structure's order.", "Our tests had no ²H. Where water or a CH₃, NH₃ or NH₄ group turns, a measured coupling is an average, and can be far smaller.", "The remaining notes are on the crystal's structure and ground state.", "The gap in r²SCAN is typically 20 to 30% too narrow, by our tests."], "caution": "Some of these results are doubtful; see the notes after them.", "values": {"sites": {"Rb": {"Vzz_1e21_V_per_m2": 2.78, "asymmetry": 0.98, "isotope": "87Rb", "quadrupole_coupling_size_MHz": 8.98, "highest_NQR_line_MHz": 5.16}, "Zn": {"Vzz_1e21_V_per_m2": 4.26, "asymmetry": 0.58, "isotope": "67Zn", "quadrupole_coupling_size_MHz": 12.6, "highest_NQR_line_MHz": 3.56}, "H": {"Vzz_1e21_V_per_m2": 2.91, "asymmetry": 0.14, "isotope": "2H", "quadrupole_coupling_size_MHz": 0.201, "highest_NQR_line_MHz": 0.158}, "Se": {"Vzz_1e21_V_per_m2": -38.8, "asymmetry": 0.33}, "Br": {"Vzz_1e21_V_per_m2": 19.0, "asymmetry": 0.19, "Vzz_axis": "along b (towards a neighbouring Zn)", "isotope": "79Br", "quadrupole_coupling_size_MHz": 142, "highest_NQR_line_MHz": 71.4}, "O1": {"Vzz_1e21_V_per_m2": 13.3, "asymmetry": 0.99, "isotope": "17O", "quadrupole_coupling_size_MHz": 8.23, "highest_NQR_line_MHz": 2.18}, "O2": {"Vzz_1e21_V_per_m2": 14.0, "asymmetry": 0.33, "isotope": "17O", "quadrupole_coupling_size_MHz": 8.7, "highest_NQR_line_MHz": 2.56}, "O3": {"Vzz_1e21_V_per_m2": 14.0, "asymmetry": 0.14, "isotope": "17O", "quadrupole_coupling_size_MHz": 8.67, "highest_NQR_line_MHz": 2.59}}}, "structure": {"cell": {"a": 6.489, "b": 6.264, "c": 10.732, "beta": 103.35}, "sites": [["Rb", "2e", 0, 0.167, 0.25], ["Zn", "2f", 0.5, 0.5521, 0.25], ["H", "4g", 0.0667, 0.3421, 0.59], ["Se", "4g", 0.295, 0.3157, 0.9869], ["Br", "2f", 0.5, 0.9436, 0.25], ["O", "4g", 0.035, 0.2203, 0.9239], ["O", "4g", 0.2464, 0.4534, 0.1145], ["O", "4g", 0.3133, 0.4879, 0.3827]], "relaxed_in": "r²SCAN", "starting_structure": "a calculated one from the Materials Project"}, "ground_state": {"method": "r²SCAN", "program": "dft", "energy_above_hull_meV_per_atom": 0, "magnetic_order": "none"}, "notes_on_the_results": {"notes": ["By Löwdin's projections, Br's p orbital along the axis of Vzz holds 1.82 electrons, and the two across it 1.94 each on average. These counts move charge from anions to cations, so they compare only between sites with like neighbours, and to about 0.03 electron. In our tests an imbalance of under 0.2 electron followed the gradient poorly.", "Where the asymmetry is near 1, Vzz's sign and axis say little."]}, "run_times": {"this_property": ["r²SCAN single point with electric field gradients (26 atoms, 90 k-points): 11 s on 16 vCPUs (AMD EPYC).", "r²SCAN single point (26 atoms, 90 k-points): 20 s on 16 vCPUs (AMD EPYC).", "Together these used 8.3 vCPU-minutes."]}}